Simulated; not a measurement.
{"formula": "AlTe", "space_group": "R3m", "property": "spin–orbit splittings at the band edges", "method": {"name": "r²SCAN with spin–orbit coupling", "program": "dft", "known_error": "In our tests on 11 semiconductors with no atom heavier than tellurium, r²SCAN's split-off energies were typically 5% under the measured ones (in Carrier and Wei, arXiv:cond-mat/0403409), while its gaps are usually too narrow, and its spin splittings have had only one test against measurement (Sakano et al., arXiv:1205.3005)."}, "notes": ["The bands, and so the gap, were made self-consistent with spin–orbit coupling, with no atom moved.", "Coordinates of k are in the reciprocal axes of the conventional cell.", "The remaining notes are on the crystal's structure and ground state.", "Without spin–orbit coupling, a narrow gap in r²SCAN+rVV10 of a compound of Sb, Te, Hg or Tl can be too wide as well as too narrow."], "structure": {"cell": {"a": 4.082, "c": 26.024}, "sites": [["Al", "3a", 0, 0, 0], ["Al", "3a", 0, 0, 0.0985], ["Te", "3a", 0, 0, 0.2847], ["Te", "3a", 0, 0, 0.4805]], "relaxed_in": "r²SCAN+rVV10", "starting_structure": "a calculated one from the Alexandria database"}, "values": {"r²SCAN_gap_without_the_coupling_eV": 1.17, "r²SCAN_gap_with_the_coupling_eV": 1.1, "valence_top_at": "zone-boundary point k = (0, 0, 1.5)", "conduction_bottom_at": "zone-boundary point k = (0.5, 0, 0.5)", "valence_spin_splitting_meV": 0, "valence_spin_splitting_coefficient_α_eV_Å": "under 0.05", "conduction_spin_splitting_meV": 0, "conduction_spin_splitting_coefficient_α_eV_Å": 0.19}, "ground_state": {"method": "r²SCAN+rVV10", "program": "dft", "energy_above_hull_meV_per_atom": 2, "magnetic_order": "none"}, "notes_on_the_results": {"notes": ["Without the coupling, neither edge is a threefold level that lies clear of the other bands, so no split-off energy is given.", "Spins at the valence edge: the band's two branches lie within 1 meV of each other. Near the zone-boundary point k = (0, 0, 1.5) they have no splitting that is linear in k, or one with a coefficient under 0.05 eV Å. The fit gives about 0.038, which is too small to be resolved here.", "Spins at the conduction edge: the band's two branches lie within 1 meV of each other. Near the zone-boundary point k = (0.5, 0, 0.5) they part by 2αk, with a linear coefficient α of 0.19 eV Å along [0 1 0], 0.07 roughly along [3 1 −1], and next to nothing at right angles to both. The spins mix Rashba's pattern with Dresselhaus's. Their component along any one axis makes up at most 89% of their squared length, with each direction of k weighted by its splitting squared. The points that are equivalent to it, or nearly, have other axes, and over them all the share is 47%. Rashba's pattern makes up 25% of the spins' squared length, with the same weights."]}, "run_times": {"this_property": ["r²SCAN single point, 2 runs (4 atoms): 5 s (100 k-points) and 8 s (392 k-points) on 4 vCPUs (AMD EPYC).", "r²SCAN single point with band energies, 2 runs (4 atoms, 100 k-points): 5 s (bands at 8 k-points) and 8 s (bands at 50 k-points) on 4 vCPUs (AMD EPYC).", "r²SCAN+SOC single point with band energies (4 atoms, 100 k-points, with a search for the band edges over many further k-points): 9 s on 16 vCPUs (AMD EPYC).", "Together these used 4.1 vCPU-minutes."]}}